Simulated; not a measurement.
{"formula": "Ni6GaAs", "space_group": "P4/mmm", "property": "Bader charges", "method": {"name": "r²SCAN, with Bader's analysis of the density", "program": "our DFT code", "known_error": "In our tests on over 100 crystals, our DFT code's and VASP's mean charges of an element differed by 0.01 e in the median, and by about 0.3 e at most, in perchlorates, where our DFT code's match a calculation with all the electrons."}, "notes": ["Sites are numbered by element in the order of the structure's list, and are given only where an element's atoms differ by 0.05 e or more.", "A Bader charge is not an oxidation state: in a salt it's usually smaller, and in an alloy it also counts how the atoms share the space.", "Our own script averages the atoms' charges, and gives any maximum of the density on a bond between two like atoms of a non-metal or metalloid to those atoms.", "Electrons between the atoms, as in an electride, count as an atom's unless the density has a maximum there."], "caution": "The crystal's structure or ground state is in some doubt; see the notes after the results.", "values": {"mean_charges_e": {"Ni": -0.05, "Ga": 0.46, "As": -0.13}, "charges_of_unlike_sites_e": {"Ni1": -0.14, "Ni2": 0.03, "Ni3": -0.06}, "mean_basin_volumes_Å3": {"Ni": 10.7, "Ga": 11.0, "As": 13.7}}, "structure": {"cell": {"a": 3.534, "c": 7.096}, "sites": [["Ni", "1a", 0, 0, 0], ["Ni", "1b", 0, 0, 0.5], ["Ni", "4i", 0, 0.5, 0.2516], ["Ga", "1c", 0.5, 0.5, 0], ["As", "1d", 0.5, 0.5, 0.5]], "relaxed_in": "r²SCAN", "starting_structure": "a calculated one, made by putting other elements into a structure from the Materials Project or the Crystallography Open Database and relaxing it with the learned potential PET-OMat"}, "ground_state": {"method": "r²SCAN", "program": "our DFT code", "energy_above_hull_meV_per_atom": 25, "magnetic_order": "ferromagnetic", "kind_of_order_is_decided_in_this_method": false}, "notes_on_the_results": {"notes": ["The remaining notes are on the crystal's structure and ground state.", "The magnetic order is undecided, since the lowest states are too close to rank with confidence. DFT often gives a metal weak moments that the real one lacks, so this one's may not be real."]}, "run_times": {"this_property": ["Our DFT code, r²SCAN single point with Bader charges (8 atoms, 968 k-points, spin-polarised): 1.9 min on 4 vCPUs (AMD EPYC)."]}}